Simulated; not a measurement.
{"formula": "Tl4GeS4", "space_group": "Cc", "property": "Seebeck coefficient against doping and temperature", "of": {"carriers": "holes"}, "method": {"name": "Boltzmann equation at a constant relaxation time, on r²SCAN's bands with spin–orbit coupling and without rVV10", "program": "The DFT code and BoltzTraP2 26.3.1", "known_error": "In our only tests with gaps over 1 eV in r²SCAN, on three oxides and TiCoSb, whose gaps reach 2.2 eV, it fell short of all 14 measured coefficients, typically by a third. Our checks add no k-points between the lines that a note describes, so a value can occasionally be off by several times what they show, above all where many bands cross near an edge, as in a supercell."}, "notes": ["Each mass is that of one parabolic band with as many holes and the same conductivity or Seebeck coefficient.", "The values without an axis are for grains of all orientations side by side. In so low a symmetry the axes are the conductivity's principal ones, which are found anew at each doping and temperature.", "While one sign of carrier conducts, the coefficient depends on how the relaxation time changes with energy, and not on its length. The second set of values has scattering in proportion to the density of states, which in doped crystals missed measurements by more, nearly always falling short, and sometimes had the wrong sign.", "The highest power factor is sought among the dopings of 10¹⁷ to 10²¹ per cm³ that give the coefficient the carriers' own sign, and leave the Fermi level within 0.5 eV of the gap.", "Doping only moves the Fermi level in the static crystal's bands, which is crude at 10²¹ per cm³. Phonon drag and polarons are left out, and whether the crystal can be so doped or so heated isn't calculated.", "The remaining notes are on the crystal's structure and ground state.", "The gap in r²SCAN+rVV10 is typically 20 to 30% too narrow, by our tests.", "With spin–orbit coupling a gap in r²SCAN+rVV10 is usually too narrow, so it needn't be nearer the real one than the gap without."], "structure": {"cell": {"a": 12.585, "b": 11.177, "c": 7.548, "beta": 112.21}, "sites": [["Tl", "4a", 0, 0.007, 0], ["Tl", "4a", 0.0919, 0.2939, 0.9849], ["Tl", "4a", 0.1627, 0.3714, 0.5048], ["Tl", "4a", 0.2978, 0.1136, 0.4102], ["Ge", "4a", 0.3719, 0.2121, 0.9559], ["S", "4a", 0.2009, 0.1444, 0.7662], ["S", "4a", 0.3459, 0.3602, 0.1311], ["S", "4a", 0.4582, 0.2812, 0.7704], ["S", "4a", 0.4701, 0.0606, 0.1367]], "relaxed_in": "r²SCAN+rVV10", "starting_structure": "a measured one from the Crystallography Open Database"}, "values": {"net_doping_per_cm3": [1e+18, 1e+19, 1e+20, 1e+21], "seebeck_coefficient_microvolt_per_K": {"300 K": [670, 471, 273, 77], "600 K": [717, 519, 320, 118], "900 K": [744, 546, 347, 147]}, "seebeck_coefficient_with_scattering_by_density_of_states_microvolt_per_K": {"300 K": [660, 462, 269, 83], "600 K": [715, 517, 318, 113], "900 K": [735, 537, 338, 132]}, "seebeck_coefficient_by_axis_microvolt_per_K": {"best conducting": {"300 K": [667, 468, 270, 72], "600 K": [710, 511, 312, 106], "900 K": [732, 534, 335, 131]}, "second": {"300 K": [683, 484, 286, 89], "600 K": [731, 532, 334, 131], "900 K": [757, 559, 360, 159]}, "third": {"300 K": [667, 469, 272, 86], "600 K": [736, 538, 340, 151], "900 K": [780, 582, 384, 191]}}, "conductivity_over_relaxation_time_1e18_per_ohm_m_s": {"300 K": [0.012, 0.12, 1.2, 11], "600 K": [0.011, 0.11, 1.0, 9.4], "900 K": [0.0091, 0.091, 0.9, 8.1]}, "conductivity_over_relaxation_time_by_axis_1e18_per_ohm_m_s": {"best conducting": {"300 K": [0.026, 0.26, 2.5, 22], "600 K": [0.021, 0.21, 2.1, 18], "900 K": [0.018, 0.18, 1.7, 15]}, "second": {"300 K": [0.0061, 0.061, 0.61, 6.1], "600 K": [0.0059, 0.059, 0.59, 5.7], "900 K": [0.0054, 0.054, 0.54, 5.1]}, "third": {"300 K": [0.0046, 0.046, 0.45, 4.0], "600 K": [0.0042, 0.042, 0.42, 4.1], "900 K": [0.0042, 0.042, 0.41, 4.1]}}, "undoped_seebeck_coefficient_microvolt_per_K": {"900 K": -357}, "undoped_seebeck_coefficient_with_scattering_by_density_of_states_microvolt_per_K": {"900 K": -604}, "undoped_seebeck_coefficient_by_axis_microvolt_per_K": {"best conducting": {"900 K": 35}, "second": {"900 K": -698}, "third": {"900 K": -478}}, "undoped_conductivity_over_relaxation_time_1e18_per_ohm_m_s": {"900 K": 0.00018}, "undoped_conductivity_over_relaxation_time_by_axis_1e18_per_ohm_m_s": {"best conducting": {"900 K": 0.00021}, "second": {"900 K": 0.00019}, "third": {"900 K": 0.00015}}, "undoped_carriers_of_each_sign_per_cm3": {"900 K": 6800000000000000.0}, "fermi_level_below_the_valence_band_top_eV": {"300 K": [-0.14, -0.08, -0.02, 0.08], "600 K": [-0.33, -0.21, -0.09, 0.07], "900 K": [-0.53, -0.35, -0.17, 0.04]}, "conductivity_mass_in_electron_masses": {"300 K": [2.3, 2.3, 2.4, 2.6], "600 K": [2.7, 2.7, 2.7, 3.0], "900 K": [3.1, 3.1, 3.1, 3.5]}, "seebeck_mass_in_electron_masses": {"300 K": [3.9, 3.9, 3.8, 2.7], "600 K": [2.8, 2.8, 2.8, 2.2], "900 K": [2.3, 2.3, 2.3, 2.0]}, "highest_power_factor_over_relaxation_time_1e10_W_per_m_K2_s": {"300 K": 11, "600 K": 16, "900 K": 19}, "doping_at_that_power_factor_per_cm3": {"300 K": 3e+20, "600 K": 5e+20, "900 K": 6e+20}, "seebeck_coefficient_at_that_power_factor_microvolt_per_K": {"300 K": 178, "600 K": 186, "900 K": 187}, "gap_of_these_bands_eV": 1.77}, "ground_state": {"method": "r²SCAN+rVV10", "program": "dft", "energy_above_hull_meV_per_atom": 0, "magnetic_order": "none"}, "notes_on_the_results": {"notes": ["The bands have a gap of 1.77 eV, against a gap of 1.96 eV without spin–orbit coupling.", "Within 0.3 eV of their top, the valence bands have maxima at the zone-boundary point k = (1, 0, 0) (one valley), at the zone-boundary point k = (0, 0, 0.5) (one valley, 0.12 eV lower) and at Γ (one valley, 0.24 eV lower). Here k is in the reciprocal axes of the conventional cell. Valleys with a barrier of under 15 meV between them count as one. Where two bands cross, the interpolation can make the crossing look like a valley.", "The sums count the calculated bands' states within 1.2 eV of the band edges, with BoltzTraP2's limit on the Fermi function's argument (fd._FD_XMAX) set to 60. For the second set, our script finds the mean squared velocity at each energy in bins of 0.005 meV, on up to eight randomly shifted k-meshes.", "BoltzTraP2 interpolated the bands from 1,141 k-points that symmetry leaves distinct, and misses further points near the edges by about 1 meV. The crystal's lattice planes lie up to 8.1 Å apart, so each k-point near a band edge was put on a line of 16 across the zone, at right angles to those planes. As a check, the sums were repeated with lines of half as many, with other random shifts. That changes the given tables of Seebeck coefficients and conductivities by 2% or less, with a coefficient's size taken as at least 86 μV/K and at most 500.", "The undoped values hang on the gap, and the coefficient above all on the assumption that electrons and holes have the same relaxation time. At 900 K they hold only for a perfect crystal, since a real one's defects can outnumber so few carriers. At 300 and 600 K so few carriers cross the gap that they aren't given."]}, "run_times": {"this_property": ["r²SCAN single point (18 atoms, 24 k-points): 16 s on 4 vCPUs (AMD EPYC).", "r²SCAN single point (18 atoms, 80 k-points): 13 s on 16 vCPUs (AMD EPYC).", "r²SCAN single point with band energies, 3 runs (18 atoms, 24 k-points): from 12 s (bands at 30 k-points) to 21 s (bands at 64 k-points) on 16 vCPUs (AMD EPYC), summing to 53 s.", "r²SCAN single point with band energies (18 atoms, 24 k-points, bands at 15 k-points): 36 s on 4 vCPUs (AMD EPYC).", "r²SCAN+SOC single point with band energies, 3 runs (18 atoms, 24 k-points): from 91 s (bands at 27 k-points) to 5.7 min (bands at 181 k-points) on 16 vCPUs (Intel Xeon), summing to 12 min.", "r²SCAN+SOC single point with band energies, 4 runs (18 atoms, 24 k-points): from 3.9 min to 7.5 min (both of those: bands at 198 k-points) on 16 vCPUs (Intel Xeon), summing to 21 min.", "BoltzTraP2, band interpolation and Boltzmann transport, 2 runs (18 atoms, 32 bands): 48 s (980 irreducible k-points) and 55 s (1,141 irreducible k-points) on 4 vCPUs (Intel Xeon).", "BoltzTraP2, band interpolation and search for valleys (18 atoms, 32 bands, 356 irreducible k-points): 3 s on 4 vCPUs (Intel Xeon).", "Together these used 9.3 vCPU-hours."]}}